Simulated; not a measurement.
{"title": "CCl₄ breaking its C–Cl bond, on bare Au(111)", "sort": "an etchant's dissociation", "process": "chemical etching, by neutral molecules or atoms in a vacuum, with no ions, light or solvent", "equation": "the surface + CCl₄(g) → CCl₃ (near the surface, with no covalent bond to it) + Cl (on 3 Au)", "notation": "A star marks an atom that is bound to the rest of the solid, a dot a dangling bond, and (g) one molecule or atom in the gas.", "surface": "bare Au(111).", "molecules": ["CCl₄, carbon tetrachloride"], "series": [{"series": "A molecule breaks one of its bonds on a bare surface (the surface: bare Au(111))", "what_changes": "the etchant", "here": "CCl₄"}, {"series": "A molecule breaks one of its bonds on a bare surface (the etchant: CCl₄)", "what_changes": "the surface and its site", "here": "bare Au(111)"}], "method": {"slab": "The slab was cut from the bulk crystal, with 4 atomic layers. The lowest 2 are held at the bulk's places. For this record DFT relaxed all but the 32 held atoms of the slab's 64 (Au₆₄), in a periodic cell of 11.60 by 11.60 Å at 120° (1.16 nm²) that is 25 Å high.", "dft": "Plane-wave PAW DFT, with a cutoff of 510 eV (around which the plane waves fade out), a 4×4 mesh of k-points shifted from Γ by 0.5 and 0.5 of a step, Gaussian smearing of 0.2 eV and a dipole correction. Each gas is one molecule in a box, at the same cutoff. Structures were converged on r²SCAN+rVV10's own forces, to 0.03 eV/Å unless a doubt says otherwise, by our optimiser, in which a learned potential only chooses the next point. Each energy is then a single point with a search for lower electronic states, magnetic ones included. The values in rev-vdW-DF2 and RPBE are such single points on r²SCAN+rVV10's structures, and not those methods' own minima or saddles. RPBE has no dispersion term, so can put a state that dispersion binds, as it does a large adsorbed molecule, far too high.", "search": "Paths were searched with the potential PET-MAD (PET-MAD-S 1.6, learned from r²SCAN without spin), with D3(BJ) added. From 2 choices of reacting atoms it relaxed 112 poses with the bonds half made, tried to climb from 16 of them to saddles, and drove the bonds from 10 other starts, and found 21 paths, repeats included. The choices were of these sorts: with only Cl drawn to Au; with Cl drawn to Au and C to Au. 6 of the lowest paths were then tried in DFT. The record gives one that runs downhill from the gas if there is one, and otherwise the lowest, preferring those without side reactions. Each saddle has a negative curvature in DFT, and was followed down on both sides. A lower path, or another reaction altogether, may exist. Any barrier between the gas and the path's start wasn't searched for in DFT. Beside those counts, a second search from 39 new starts, with another learned potential, offered DFT two further paths. The lowest product was sought from poses of the whole gas, and then by 625 relaxations in another learned potential, with the fragments set down at random sites or as in like cases' products. DFT relaxed 4 of the forms that those searches gave. The times that are listed leave out those searches' runs on the potentials.", "zero_point_terms": "They are harmonic, from the vibrations of 7 atoms at and around the reacting bonds, with all the others held.", "warnings": "The optimiser's points go through the program's interface for dynamics, which can warn of a trajectory's energy whenever the search jumps to an unrelated structure. A real change of electronic state at a given structure shows against its single point, and is then listed as a doubt."}, "known_errors": ["This sort of step hasn't been checked against measurements. Where 17 saddles from the same search were set against experiments, mostly for small molecules on silicon and metals, r²SCAN+rVV10's energy from the gas was off by 0.38 eV on average (70% of their mean size), and too low in 16. In a related check of 14 measured bonds of H, O, Cl and I atoms to metals, r²SCAN+rVV10 overbound by a mean 12% (28% in the four with a halogen), where RPBE erred by 5%.", "In a random 44 steps with a whole barrier, a harder search from another seed moved that by a mean 0.04 eV (3%), and lowered no highest saddle by over 0.05 eV, but in two it found only a barrier 0.3 or 0.5 eV (5 or 48%) higher. Of eight with a partial or stray path, it lowered one by 1.05 eV (75% of those barriers' mean). Of 11 with no barrier, it gave a saddle in one. ", "Energies are electronic ones, extrapolated to no smearing, with no zero-point, thermal or entropy terms and no spin–orbit coupling. They hold for this slab and coverage, and the slab's size wasn't varied for this case."], "doubts": ["The slab lacks the real face's herringbone reconstruction."], "reacting_bonds": {"mechanism_searched": "One C–Cl bond parts. The halves were drawn towards open atoms of the surface, but are free to end anywhere, or to part further.", "site_and_mechanism": "with Cl drawn to Au and C to Au", "bonds_to_break": ["Cl66–C65"], "pairs_that_the_search_drew_together": ["Au49–Cl66", "Au50–C65"]}, "outcome": "One saddle was found on the path. The lowest product found with no other bond of the gas parted is CCl₃ (on 1 Au) + Cl (on 3 Au).", "values": [{"quantity": "barrier", "definition": "The energy of the saddle less that of intermediate 1.", "eV": {"r²SCAN+rVV10": 0.5, "rev-vdW-DF2": 0.53, "RPBE": 0.74}, "agreement": "The slab's 2 methods with dispersion span 0.03 eV, or 6% of r²SCAN+rVV10's value.", "zero_point_term_to_add_eV": {"r²SCAN+rVV10": -0.03}}, {"quantity": "saddle's energy from the gas", "definition": "The energy of the saddle less that of the reactants apart. It's negative where the saddle lies below the gas's level.", "eV": {"r²SCAN+rVV10": -0.06, "rev-vdW-DF2": 0.14, "RPBE": 1.13}, "agreement": "The slab's 2 methods with dispersion disagree on the sign, and span 0.20 eV. RPBE, without dispersion, has the opposite sign to r²SCAN+rVV10.", "zero_point_term_to_add_eV": {"r²SCAN+rVV10": -0.03}}, {"quantity": "reverse barrier", "definition": "The energy of the saddle less that of the path's end.", "eV": {"r²SCAN+rVV10": 0.47, "rev-vdW-DF2": 0.2, "RPBE": 0.0}, "agreement": "The slab's 2 methods with dispersion span 0.27 eV, or 57% of r²SCAN+rVV10's value.", "zero_point_term_to_add_eV": {"r²SCAN+rVV10": -0.01}}, {"quantity": "largest rise", "definition": "Each method's own largest rise from one state to a later one, between the reactants and the products, among the states that it calculated. In r²SCAN+rVV10 it's from intermediate 1 to the saddle.", "eV": {"r²SCAN+rVV10": 0.5, "rev-vdW-DF2": 0.53, "RPBE": 1.13}, "agreement": "The slab's 2 methods with dispersion span 0.03 eV, or 6% of r²SCAN+rVV10's value.", "zero_point_term_to_add_eV": {"r²SCAN+rVV10": -0.03}}, {"quantity": "adsorption energy", "definition": "The energy of intermediate 1 less that of the reactants apart. It's negative where the gas binds, before it reacts. Only places near the reacting sites were searched.", "eV": {"r²SCAN+rVV10": -0.56, "rev-vdW-DF2": -0.4, "RPBE": 0.39}, "agreement": "The slab's 2 methods with dispersion agree on the sign, and span 0.16 eV, or 29% of r²SCAN+rVV10's value. RPBE, without dispersion, has the opposite sign to r²SCAN+rVV10.", "zero_point_term_to_add_eV": {"r²SCAN+rVV10": 0.01}}, {"quantity": "reaction energy", "definition": "The energy of the path's end less that of the reactants apart. It's negative where the step releases energy. The product is the minimum in which this path ends, and may not be the lowest.", "eV": {"r²SCAN+rVV10": -0.53, "rev-vdW-DF2": -0.06, "RPBE": 1.13}, "agreement": "The slab's 2 methods with dispersion agree on the sign, and span 0.47 eV, or 89% of r²SCAN+rVV10's value. RPBE, without dispersion, has the opposite sign to r²SCAN+rVV10.", "zero_point_term_to_add_eV": {"r²SCAN+rVV10": -0.02}}, {"quantity": "reaction energy to the lowest product found", "definition": "The energy of the same bond's splitting, to the lowest product of a separate search over sites and conformers, which a learned potential proposed and DFT relaxed. No path to that product was calculated. This case's series take this value. In it C65 is bonded to Cl68, Cl69, Cl67 and Au50; Cl66 is bonded to Au49, Au53 and Au52.", "eV": {"r²SCAN+rVV10": -1.13, "rev-vdW-DF2": -0.65, "RPBE": 0.8}, "agreement": "The slab's 2 methods with dispersion agree on the sign, and span 0.48 eV, or 42% of r²SCAN+rVV10's value. RPBE, without dispersion, has the opposite sign to r²SCAN+rVV10."}], "rate_constants": {"about": "log₁₀ of rates in s⁻¹ over one saddle at one site, by harmonic transition-state theory. Each takes its method's energies, and r²SCAN+rVV10's quantum vibrations of the atoms that the zero-point terms cover, with those under 50 cm⁻¹ raised to that. The spread is that of the methods with dispersion. It isn't the whole error, since tunnelling, other paths, anharmonic motion and the other atoms' entropy are left out. None is given where a barrier is too low for the theory, or from a molecule that the method binds by under 3kT. They haven't been checked against measurements, and aren't rates of growth or etching.", "tables": [{"of": "From the gas over the saddle. It's for a free site and an ideal gas at 1 Torr, and holds while adsorbed molecules mostly desorb again. None is given where they would mostly fill the site.", "rates": [{"celsius": 25, "log10_per_second": {"r²SCAN+rVV10": 2.7, "rev-vdW-DF2": -0.5, "RPBE": -17.3}, "spread_in_decades": 3.2}, {"celsius": 250, "log10_per_second": {"r²SCAN+rVV10": 2.7, "rev-vdW-DF2": 0.9, "RPBE": -8.7}, "spread_in_decades": 1.8}, {"celsius": 600, "log10_per_second": {"r²SCAN+rVV10": 2.9, "rev-vdW-DF2": 1.8, "RPBE": -3.9}, "spread_in_decades": 1.1}]}, {"of": "From intermediate 1 over the saddle. The molecule can desorb instead, so this doesn't rank gases by how readily they react.", "rates": [{"celsius": 25, "log10_per_second": {"r²SCAN+rVV10": 4.8, "rev-vdW-DF2": 4.3, "RPBE": null}, "spread_in_decades": 0.5}, {"celsius": 250, "log10_per_second": {"r²SCAN+rVV10": 8.4, "rev-vdW-DF2": 8.1, "RPBE": null}, "spread_in_decades": 0.3}, {"celsius": 600, "log10_per_second": {"r²SCAN+rVV10": 10.3, "rev-vdW-DF2": 10.1, "RPBE": null}, "spread_in_decades": 0.2}]}, {"of": "Backwards from the path's end over the saddle.", "rates": [{"celsius": 25, "log10_per_second": {"r²SCAN+rVV10": 4.2, "rev-vdW-DF2": 8.9, "RPBE": null}, "spread_in_decades": 4.7}, {"celsius": 250, "log10_per_second": {"r²SCAN+rVV10": 7.6, "rev-vdW-DF2": 10.3, "RPBE": null}, "spread_in_decades": 2.7}, {"celsius": 600, "log10_per_second": {"r²SCAN+rVV10": 9.4, "rev-vdW-DF2": 11.0, "RPBE": null}, "spread_in_decades": 1.6}]}]}, "notes": ["Where two minima follow each other on the path, the saddle between them wasn't located. They can differ in conformation or in bonding.", "DFT's first search ran out of steps or time with its best path's top at -0.06 eV from the reactants apart in r²SCAN+rVV10. It then tried the proposed paths whose lower saddles it had converged but not followed. That gave a path whose saddles and end reach -0.05 eV, and whose end, which may be no minimum or may have reacted further, lies at -0.36 eV. It was less sound or not clearly better, so this record gives the first. The first's end lies at -0.53 eV."], "states": {"about": "All of these are r²SCAN+rVV10's, unless a key names another method. An atom's number is its place in the cell, and a bonded neighbour is any atom within about 1.3 times the sum of the covalent radii, which at a saddle can be a mere contact. Energies count from the surface before the step, with any arriving gas far away. An imaginary wavenumber is from DFT's curvature along a direction that the optimiser's model gave, so its size is a lower limit. Atoms' moments are Hirshfeld's. Where a molecule has no bound empty level, its LUMO is a state of its box. A d band's centre is taken from 10 eV below the Fermi level to 5 eV above. The dipole is the whole cell's, and is positive where its positive end is on top.", "in_order": [{"state": "the surface before the step", "is": "a minimum", "bonded_neighbours_Å": {"Au49": "9 Au at 2.90 to 2.92", "Au50": "9 Au at 2.90 to 2.92"}, "bader_charges_e": {"Au49": -0.03, "Au50": -0.03}, "work_function_eV": 5.26, "d_band_centres_from_the_fermi_level_eV": {"Au49": -3.68, "Au50": -3.68}, "dipole_e_Å": -0.01}, {"state": "the arriving gas", "is": "a molecule of CCl₄", "lengths_Å": {"Cl66–C65": 1.77}, "bonded_neighbours_Å": {"C65": "Cl67 1.77, Cl68 1.77, Cl66 1.77, Cl69 1.77", "Cl66": "C65 1.77"}, "bader_charges_e": {"C65": 0.54, "Cl66": -0.13}, "homo_lumo_gap_eV": {"r²SCAN+rVV10": 5.31}}, {"state": "the path's start", "is": "a minimum", "energy_eV": -0.56, "lengths_Å": {"Cl66–C65": 1.78, "Au49–Cl66": 3.2, "Au50–C65": 4.16}}, {"state": "intermediate 1", "is": "a minimum", "energy_eV": -0.56, "lengths_Å": {"Cl66–C65": 1.78, "Au49–Cl66": 4.12, "Au50–C65": 4.2}, "bonded_neighbours_Å": {"Au49": "9 Au at 2.89 to 2.92", "Au50": "9 Au at 2.90 to 2.91", "C65": "Cl68 1.77, Cl69 1.78, Cl67 1.78, Cl66 1.78", "Cl66": "C65 1.78"}, "bader_charges_e": {"Au49": -0.04, "Au50": -0.01, "C65": 0.53, "Cl66": -0.13, "sum over the atoms from the gas": 0.02}, "work_function_eV": 4.9, "dipole_e_Å": 0.23}, {"state": "the saddle", "is": "a saddle", "energy_eV": -0.06, "lengths_Å": {"Cl66–C65": 2.32, "Au49–Cl66": 3.12, "Au50–C65": 4.16}, "imaginary_wavenumber_per_cm": 296, "bonded_neighbours_Å": {"Au49": "9 Au at 2.84 to 3.08", "Au50": "9 Au at 2.87 to 2.95", "C65": "Cl68 1.72, Cl69 1.72, Cl67 1.72", "Cl66": "Au61 2.62, Au64 2.81"}, "bader_charges_e": {"Au49": 0.01, "Au50": -0.01, "C65": 0.45, "Cl66": -0.35, "sum over the atoms from the gas": -0.21}, "moments_muB": {"cell": 0.41, "Au49": 0.0, "Au50": 0.0, "C65": 0.22, "Cl66": 0.02}, "work_function_eV": 4.88, "dipole_e_Å": 0.24, "other_bonds_since_the_reactants": "Au61–Cl66 and Au64–Cl66 formed"}, {"state": "intermediate 2", "is": "a minimum", "energy_eV": -0.35, "lengths_Å": {"Cl66–C65": 3.3, "Au49–Cl66": 2.65, "Au50–C65": 3.96}, "other_bonds_since_the_reactants": "Au61–Cl66 and Au64–Cl66 formed"}, {"state": "the path's end", "is": "a minimum", "energy_eV": -0.53, "lengths_Å": {"Cl66–C65": 4.59, "Au49–Cl66": 2.67, "Au50–C65": 3.81}, "bonded_neighbours_Å": {"Au49": "Cl66 2.67, Au53 2.80, Au37 2.81, Au54 2.81, Au52 2.92, Au33 2.93, Au36 2.94, Au50 2.94", "Au50": "9 Au at 2.87 to 2.95", "C65": "Cl67 1.70, Cl68 1.70, Cl69 1.70", "Cl66": "Au61 2.63, Au64 2.64, Au49 2.67"}, "bader_charges_e": {"Au49": 0.07, "Au50": 0.0, "C65": 0.41, "Cl66": -0.45, "sum over the atoms from the gas": -0.38}, "moments_muB": {"cell": 0.82, "Au49": 0.0, "Au50": 0.0, "C65": 0.5, "Cl66": 0.0}, "work_function_eV": 5.0, "dipole_e_Å": 0.17, "other_bonds_since_the_reactants": "Au61–Cl66 and Au64–Cl66 formed"}]}, "structures": {"about": "Positions in Å of the reacting groups and the atoms that hold them, with the vacuum along +z. The minima and saddles are r²SCAN+rVV10's. The slab is periodic in its plane, so two bonded atoms may be printed a cell apart.", "the path's start": "Au49 -0.01 6.70 13.08; Au50 -1.47 9.22 13.08; Au61 -2.92 6.69 13.08; Au64 -1.47 4.18 13.10; C65 -1.42 7.53 16.89; Cl66 -0.21 6.39 16.26; Cl67 -1.03 9.17 16.32; Cl68 -1.39 7.49 18.66; Cl69 -3.03 7.06 16.31", "the saddle": "Au49 0.06 6.72 13.05; Au50 -1.46 9.24 13.07; Au61 -3.02 6.76 13.05; Au64 -1.45 4.13 13.12; C65 -2.45 7.58 16.75; Cl66 -1.95 5.87 15.27; Cl67 -1.35 8.84 16.30; Cl68 -2.13 6.87 18.28; Cl69 -4.10 7.94 16.44", "the path's end": "Au49 0.14 6.78 13.10; Au50 -1.45 9.26 13.05; Au61 -3.06 6.78 13.09; Au64 -1.46 4.02 13.09; C65 -2.83 9.97 16.54; Cl66 -1.50 5.85 14.99; Cl67 -1.29 9.36 16.13; Cl68 -4.16 8.94 16.27; Cl69 -3.08 11.64 16.26"}, "run_times": ["search for the step's paths with the learned potential PET-MAD and D3(BJ) (69 atoms): 2,064 s on 16 vCPUs (AMD EPYC).", "starts for a second search with the learned potential PET-MAD and D3(BJ) (69 atoms): 120 s on 8 vCPUs (Intel Xeon).", "searches for saddles and their ends with a learned potential, and not DFT (69 atoms): 72 s on one shared H100.", "single points on a second search's paths with the learned potential PET-MAD and D3(BJ) (69 atoms): 38 s on 4 vCPUs (AMD EPYC).", "r²SCAN+rVV10 relaxation, with the learned potential PET-MAD choosing the steps, 8 runs (64 to 69 atoms): 180 to 754 s each on 16 vCPUs (AMD EPYC, AMD EPYC 9755, Intel Xeon, Intel Xeon 6975P-C).", "r²SCAN+rVV10 single point, with a search for lower electronic states, 14 runs (64 to 69 atoms): 786 to 2,388 s each on 16 vCPUs (AMD EPYC, AMD EPYC 9755, Intel Xeon, Intel Xeon 6975P-C, Intel Xeon Platinum 8488C).", "r²SCAN+rVV10 relaxation of a molecule in the DFT code, with the learned potential PET-MAD choosing the steps (5 atoms): 13 s on 8 vCPUs (AMD EPYC).", "r²SCAN+rVV10 single point of a molecule in the DFT code, with a search for lower electronic states (5 atoms): 16 s on 8 vCPUs (AMD EPYC).", "r²SCAN+rVV10 search for saddles and their ends in the DFT code, with the learned potential PET-MAD choosing the steps, 2 runs (69 atoms): 3,593 to 23,122 s each on 16 vCPUs (AMD EPYC, AMD EPYC 9755).", "r²SCAN+rVV10 search for saddles and their ends in the DFT code, with the learned potential PET-MAD choosing the steps, 2 runs (69 atoms): 6,039 to 54,421 s each on 32 vCPUs (AMD EPYC, Intel Xeon 6975P-C).", "r²SCAN+rVV10 single point, with a search for lower electronic states, 8 runs (69 atoms): 557 to 734 s each on 32 vCPUs (AMD EPYC 9755, Intel Xeon 6975P-C).", "rev-vdW-DF2 single point, with a search for lower electronic states, 2 runs (64 to 69 atoms): 341 to 609 s each on 16 vCPUs (AMD EPYC, Intel Xeon 6975P-C).", "RPBE single point, with a search for lower electronic states, 2 runs (64 to 69 atoms): 605 to 745 s each on 16 vCPUs (AMD EPYC 9755, Intel Xeon Platinum 8488C).", "rev-vdW-DF2 single point of a molecule in the DFT code, with a search for lower electronic states (5 atoms): 15 s on 8 vCPUs (AMD EPYC).", "RPBE single point of a molecule in the DFT code, with a search for lower electronic states (5 atoms): 16 s on 8 vCPUs (Intel Xeon).", "rev-vdW-DF2 single points on 3 structures in the DFT code, with a search for lower electronic states, 2 runs (69 atoms): 1,303 to 1,325 s each on 32 vCPUs (AMD EPYC 9755, Intel Xeon 6975P-C).", "RPBE single points on 3 structures in the DFT code, with a search for lower electronic states, 2 runs (69 atoms): 921 to 1,180 s each on 32 vCPUs (AMD EPYC 9755, Intel Xeon 6975P-C).", "r²SCAN+rVV10 force constants by finite differences in the DFT code, 4 runs (69 atoms): 2,808 to 3,798 s each on 32 vCPUs (AMD EPYC 9755, Intel Xeon 6975P-C).", "r²SCAN+rVV10 force constants by finite differences in the DFT code (5 atoms): 65 s on 8 vCPUs (AMD EPYC).", "r²SCAN+rVV10 force constants by finite differences in the DFT code, 4 runs (64 to 69 atoms): 258 to 3,466 s each on 16 vCPUs (AMD EPYC, AMD EPYC 9755, Intel Xeon 6975P-C)."]}